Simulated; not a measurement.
{"formula": "Zr5C4O", "space_group": "R-3m", "property": "relaxed structure and formation energy", "method": {"name": "r²SCAN", "program": "dft", "known_error": "On alloys and other crystals with few anions or none in our tests, it missed measured formation enthalpies by 0.05 eV per atom and volumes by 1.5% on average. Its competing phases and elements may have used any of our builds. Put on one zero, their energies agreed within 0.13 meV per atom in nine of ten, but about one magnetic run in fifty ended in another state."}, "notes": ["A learned potential took the relaxation's first steps, and DFT finished it. No distortion of lower symmetry was looked for, except any that an order of spins or orbitals brings, so the crystal may be unstable against one.", "The hull is built from a list of measured and predicted phases of these elements, in the same method. Most of those were relaxed by a learned potential and then loosely by DFT, which in a few left the potential's cell as it was.", "In our tests the cohesive energies of 22 transition metals missed by 0.4 eV per atom on average, and a compound carries its elements' errors in proportion.", "The states at the Fermi level are averaged over about 0.1 eV.", "A label such as Zr1 counts that element's sites, in the structure's order.", "The formation energy is relative to ω-Zr (lower in r²SCAN than its usual form), graphite and O₂ molecules."], "values": {"formation_energy_eV_per_atom": -1.391, "energy_above_hull_meV_per_atom": 49, "cohesive_energy_eV_per_atom": 7.57, "band_gap_eV": 0.0, "states_at_fermi_level_per_eV_per_atom": 0.3, "unenhanced_sommerfeld_coefficient_mJ_per_K2_per_mol_of_atoms": 0.71, "density_g_per_cm3": 6.67, "volume_Å3_per_atom": 12.95, "magnetic_order": "none", "dimensions_of_bonding": 3, "is_polar": false, "nearest_neighbours_Å": {"Zr–C": 2.25, "Zr–O": 2.4}, "neighbours": {"Zr1": "6 C at 2.36 Å [ZrC₆ octahedron]", "Zr2": "3 C at 2.25 Å and 3 O at 2.40 Å [ZrC₃O₃ octahedron, angles 88 to 95°]", "Zr3": "6 C (3 at 2.32 and 3 at 2.42 Å) [ZrC₆ octahedron]", "C1": "6 Zr (3 at 2.25 and 3 at 2.42 Å)", "C2": "6 Zr (3 at 2.32 and 3 at 2.36 Å)", "O": "6 Zr at 2.40 Å"}, "shortest_distances_of_other_pairs_Å": {"Zr–Zr": 3.26}, "lowest_mixture_of_other_formulas": [{"formula": "Zr6C5O", "space_group": "C2/m", "share_of_atoms": 0.8, "formation_energy_eV_per_atom": -1.377, "structure_is_from": "Alexandria"}, {"formula": "Zr3C2O", "space_group": "C2/m", "share_of_atoms": 0.2, "formation_energy_eV_per_atom": -1.69, "structure_is_by_analogy": true}], "energy_above_that_mixture_meV_per_atom": 49}, "structure": {"cell": {"a": 3.325, "c": 40.561}, "sites": [["Zr", "3a", 0, 0, 0], ["Zr", "6c", 0, 0, 0.2023], ["Zr", "6c", 0, 0, 0.3993], ["C", "6c", 0, 0, 0.1021], ["C", "6c", 0, 0, 0.2996], ["O", "3b", 0, 0, 0.5]], "relaxed_in": "r²SCAN", "before_relaxation": {"source": "a calculated one, made by putting other elements into a structure from the Materials Project or the Crystallography Open Database and relaxing it with the learned potential PET-OMat", "space_group": "R-3m", "cell": {"a": 3.321, "c": 40.729}, "sites": [["Zr", "3a", 0, 0, 0], ["Zr", "6c", 0, 0, 0.2028], ["Zr", "6c", 0, 0, 0.3993], ["C", "6c", 0, 0, 0.1015], ["C", "6c", 0, 0, 0.2999], ["O", "3b", 0, 0, 0.5]]}}, "notes_on_the_results": {"notes": ["Through their 6 C, Zr1 and Zr3 each share edges with 12 Zr, and corners with 6 Zr (Zr–C–Zr 174 to 179°). Through its 3 C and 3 O, Zr2 shares edges with 12 Zr, and corners with 6 Zr (Zr–C/O–Zr 174 to 180°).", "Another structure of this formula, one from Alexandria in space group Immm, lies 36 meV per atom below the crystal. That structure has a formation energy of −1.427 eV per atom and 12.9 Å³ per atom, and is listed with 10 atoms in its primitive cell. On its own mesh of k-points, that structure's gap is zero in r²SCAN.", "No lower state came from starting with parallel or opposed spins.", "Its electrons could fill whole bands, but these overlap the next by at least 0.95 eV."]}, "run_times": {"relaxation_and_ground_state": ["The learned potential PET-MAD, first guess at the structure, which DFT may not use (10 atoms): 10 s on 4 vCPUs (Intel Xeon).", "r²SCAN single point, 9 runs (10 atoms): from 5 s (242 k-points, light settings) to 12 s (242 k-points, spin-polarised, light settings) on 4 vCPUs (AMD EPYC), summing to 79 s.", "r²SCAN single point, 3 runs (20 atoms, spin-polarised, light settings): from 8 s (121 k-points) to 17 s (196 k-points) on 16 vCPUs (AMD EPYC), summing to 39 s.", "r²SCAN relaxation, 2 runs (10 atoms): 7 s (361 k-points, 5 steps) and 9 s (675 k-points, 4 steps) on 16 vCPUs (AMD EPYC).", "r²SCAN single point with band energies (10 atoms, 361 k-points, bands at 165 k-points): 7 s on 16 vCPUs (AMD EPYC).", "Together these used 22 vCPU-minutes."]}}